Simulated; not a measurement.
{"formula": "BAsO4", "space_group": "I-4", "property": "point defect", "of": {"defect": "C on O's site"}, "method": {"name": "r²SCAN supercell at one k-point, searched from several starting structures in PBEsol, relaxed in VASP, given its energies by single points in our DFT code, corrected for its size, and set against HSE06's band edges", "program": "VASP 6.6.1 for the supercells' structures, with our DFT code for their energies, our DFT code for the band edges and the permittivity, and pydefect 0.10.1 for the correction", "known_error": "Twenty-four acceptors' levels were 0.26 eV from measured ones on average, and mostly too deep; formation energies were 0.5 eV off for Schottky and Frenkel pairs, nearly all in halides, and a like calculation of neutral oxygen vacancies was 0.8 eV off. All those tests but the oxygen vacancies' had VASP's energies for the supercells, and not our DFT code's. The cells weren't relaxed again in our DFT code, which would usually change the energies only slightly. A capture's relaxation and emission peak are more sensitive to that."}, "notes": ["Charges from +4 to −2 were calculated, in a supercell of 78 atoms whose images lie 10.0 Å apart. There, at one mean-value k-point, away from Γ, VASP relaxed 25 defect structures with PBEsol, and then, with r²SCAN, the best at each charge that the defect held. A relaxation stops, often at its first step in the second functional, once it is predicted to gain under 4 meV more in the first or 8 meV in the second, and that gain is counted. One that runs out of steps may have up to 50 meV left. The size correction (after Kumagai and Oba) uses a static permittivity of 5.1 to 6.0 by axis.", "The remaining notes are on the crystal's structure and ground state.", "The gap in r²SCAN is typically 20 to 30% too narrow, by our tests."], "structure": {"cell": {"a": 4.486, "c": 6.813}, "sites": [["B", "2a", 0, 0, 0], ["As", "2c", 0, 0.5, 0.25], ["O", "8g", 0.1579, 0.2246, 0.1175]], "relaxed_in": "r²SCAN", "starting_structure": "a measured one from the Crystallography Open Database"}, "values": {"host_band_gap_eV": 6.86, "stable_charges": [4, 2, 1, 0, -2], "further_charges_may_be_stable": true, "transition_levels": [{"charges": "+4/+2", "above_valence_band_eV": 1.37, "below_conduction_band_eV": 5.49}, {"charges": "+2/+1", "above_valence_band_eV": 2.54, "below_conduction_band_eV": 4.32}, {"charges": "+1/0", "above_valence_band_eV": 2.61, "below_conduction_band_eV": 4.25}, {"charges": "0/-2", "above_valence_band_eV": 4.89, "below_conduction_band_eV": 1.97}], "formation_energy_with_fermi_level_at_valence_band_top_eV": {"+4": null, "+3": 0.03, "+2": null, "+1": 3.63, "0": 6.25, "-1": 11.52, "-2": 16.04}, "formation_energy_with_fermi_level_in_mid_gap_eV": 6.25, "growth_for_these_energies": {"favours_the_defect": "most", "chemical_potentials_from_elements_at_0_K_eV": {"C": -1.24, "O": -1.43}, "in_equilibrium_with": ["solid B₂O₃ from the Materials Project", "solid As₂O₃ from the Materials Project", "solid CO₂ from the Materials Project"]}, "unpaired_electrons": {"+4": null, "+2": null, "+1": 1, "0": 0, "-2": 0}}, "ground_state": {"method": "r²SCAN", "program": "our DFT code", "energy_above_hull_meV_per_atom": 0, "magnetic_order": "none"}, "notes_on_the_results": {"notes": ["Aligned by the mean electrostatic potential, HSE06's valence-band top lies 0.86 eV below r²SCAN's, and its conduction-band bottom 0.50 eV above r²SCAN's, whose gap is 5.50 eV with the supercell's settings. Unless it is said below, a deep level stays put while those edges move, so its depth changes by that edge's shift.", "The formation energies and levels are from single points in our DFT code with r²SCAN, at the same k-point, on the structures that VASP relaxed: the perfect cell's and the defect's at charges of +4, +3, +2, +1, 0, −1 and −2, and also as the trapped hole distorts it. The elements' energies are our DFT code's too, as the chemical potentials are. The structures, the spins, the orbitals that decide which states count and the relaxation that follows a capture are VASP's. So are r²SCAN's own gap and band edges above, and the energy by which the perfect crystal traps a carrier, which therefore compares only roughly with the energies here.", "The level (+4/+2) takes more than one electron at once (negative U), and there the charge +3 lies 0.31 eV higher. The level (0/−2) takes more than one electron at once (negative U), and there the charge −1 lies 0.38 eV higher.", "At a charge of −2, it has 1 O at 1.18 Å and 1 B at 1.60 Å, where O had 1 B at 1.47 Å and 1 As at 1.69 Å (of which 1 As is now 2.84 Å away), and lies 1.7 Å off the site, and one O atom has moved 1.3 Å off its site. At a charge of 0, it has 1 O at 1.18 Å and 1 B at 1.59 Å, where O had 1 B at 1.47 Å and 1 As at 1.69 Å (of which 1 As is now 2.08 Å away), and lies 1.2 Å off the site, and one O atom has moved 1.4 Å off its site. At a charge of +1, with one unpaired electron and 67% of the atoms' spin on one As and two O, it has 1 O at 1.21 Å and 1 B at 1.58 Å, where O had 1 B at 1.47 Å and 1 As at 1.69 Å (of which 1 As is now 2.03 Å away), and lies 1.0 Å off the site, and one O atom has moved 1.0 Å off its site. At a charge of +2, it has 1 O at 1.23 Å and 1 B at 1.58 Å, where O had 1 B at 1.47 Å and 1 As at 1.69 Å (of which 1 As is now 2.08 Å away), and lies 1.4 Å off the site. At a charge of +4, it has 1 O at 1.12 Å and 1 B at 1.63 Å, where O had 1 B at 1.47 Å and 1 As at 1.69 Å (of which 1 As is now 3.38 Å away), and lies 0.4 Å off the site, and one O atom has moved 2.6 Å off its site.", "O₂ is taken as no richer than at 1000 K and 1 bar, and all else is at 0 K. With the Fermi level near enough to the valence-band top its energy may be below zero, and if so it would form until it had pushed the Fermi level back.", "The size correction reaches 4.6 eV, so the energy at a charge of +4 and +3 is less sure. The charge +1 is stable by only 0.04 eV, which is within this method's error, so it may not be stable at all. No charge more positive than +4 was calculated, though it may reach one, so a level may be missing, and the formation energy too high. Only the nearest neighbours are listed, so longer bonds may be left out. HSE06 often makes so wide a gap too narrow, by a few tenths of an eV or, in the widest, by over 2 eV, so levels may lie further from one edge or both than is given, and one just inside the true gap may be missed. The edges' error also passes into the formation energies of charged states, and of those with a shallow or localised carrier.", "At one or more charges, the potentials at the distant atoms, on which the correction for the supercell's size is aligned, disagree among themselves. So that correction is unusually uncertain there, and the values that it's likeliest to spoil aren't given.", "With two or more holes, this defect may have a lower structure than the search found, since the atoms around it can then bond or move in more ways than were tried. So the values that this is likeliest to change aren't given, and the others are for the structures that were found.", "The remaining notes are on the crystal's structure and ground state.", "An estimate puts this formula's other structure higher. It rests on a stored DFT result in our DFT code's r²SCAN+rVV10, shifted by a fit to the scale of our DFT code's r²SCAN. Only the shift depends on a structure that a learned potential relaxed."]}, "run_times": {"this_property": ["Our DFT code, r²SCAN single point (6 atoms, 5×5×5 k-mesh): 4 s on 4 vCPUs (Intel Xeon 6975P-C).", "Our DFT code, HSE06 single point with band energies (6 atoms, 75 k-points, bands at 2 k-points): 12 s on 16 vCPUs (Intel Xeon).", "Our DFT code, r²SCAN single point with band energies (6 atoms, 7×7×7 k-mesh, bands at 4 k-points): 6 s on 4 vCPUs (Intel Xeon).", "Our DFT code, r²SCAN DFPT Γ-point phonons, permittivity and Born charges with their ground state (6 atoms, 5×5×5 k-mesh, further k-points of its own for the field's response): 17 s on 4 vCPUs (AMD EPYC).", "pydefect, finite-size charge corrections, 32 runs: 2 to 4 s each on 4 vCPUs, summing to 67 s.", "Our DFT code, r²SCAN single point, 9 runs (78 atoms, 1 k-point): from 12 s (charged cell) to 2.0 min (spin-polarised, charged cell) on 4 vCPUs (Intel Xeon), summing to 7.1 min.", "Our DFT code, r²SCAN single point with band energies (6 atoms, 7×7×7 k-mesh, bands at 23 k-points): 21 s on 4 vCPUs (Intel Xeon).", "Its runs, timed or not, include those on the perfect crystal, and any on an element, but not those behind its hull of competing phases."]}}